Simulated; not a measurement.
{"formula": "AgZn(SO4)2", "space_group": "C2/m", "property": "infrared spectrum", "method": {"name": "PBEsol+U (U = 5 eV on Ag), from the harmonic vibrations at Γ and the Born charges", "program": "dft", "known_error": "In our tests of r²SCAN on 200 measured infrared and Raman lines of 41 crystals, half of the frequencies were within 1.6% and nine in ten within 7%, soft ones worst, but no intensity was compared with a measurement; none of those tests was on a magnet or was in PBEsol+U."}, "notes": ["By symmetry, the optical modes are 15Ag, seen in Raman spectra alone; and 18Au, seen in infrared spectra alone.", "Only a few kinds of bond are examined in naming a mode's motion, so it may also stretch others.", "The lines are at their harmonic, transverse frequencies. Stability away from Γ wasn't calculated. Intensities are areas, averaged over directions and for a mole of the formula as it's written. A relative one has the largest as 100, and is null where symmetry forbids the line. Only the main shares of the kinetic energy are given.", "The remaining notes are on the crystal's structure and ground state.", "r²SCAN can choose the wrong magnetic order, or give one to a crystal that really has none."], "caution": "The crystal's structure or ground state is in some doubt; see the notes after the results.", "values": {"infrared_active_lines": 18, "strongest_line_cm-1": 1059, "its_intensity_km_per_mol": 2911, "total_intensity_km_per_mol": 10045, "highest_polar_longitudinal_frequency_cm-1": 1189, "lines": [{"frequency_cm-1": 72, "symmetry": "Au", "relative_intensity": 0, "raman_active": false, "kinetic_energy": "Ag 62%, Zn 18%, O 15%"}, {"frequency_cm-1": 96, "symmetry": "Au", "relative_intensity": 0, "raman_active": false, "kinetic_energy": "O 89%", "motion": "turns SO₄ groups"}, {"frequency_cm-1": 99, "symmetry": "Ag", "relative_intensity": null, "raman_active": true, "kinetic_energy": "O 92%", "motion": "turns SO₄ groups"}, {"frequency_cm-1": 103, "symmetry": "Au", "relative_intensity": 2, "raman_active": false, "kinetic_energy": "Zn 43%, O 31%, Ag 25%"}, {"frequency_cm-1": 124, "symmetry": "Au", "relative_intensity": 5, "raman_active": false, "kinetic_energy": "O 43%, Ag 28%, Zn 24%"}, {"frequency_cm-1": 139, "symmetry": "Ag", "relative_intensity": null, "raman_active": true, "kinetic_energy": "O 73%, S 27%", "motion": "shifts SO₄ groups"}, {"frequency_cm-1": 163, "symmetry": "Ag", "relative_intensity": null, "raman_active": true, "kinetic_energy": "O 75%, S 25%", "motion": "shifts SO₄ groups"}, {"frequency_cm-1": 168, "symmetry": "Au", "relative_intensity": 7, "raman_active": false, "kinetic_energy": "Zn 73%, O 17%"}, {"frequency_cm-1": 170, "symmetry": "Ag", "relative_intensity": null, "raman_active": true, "kinetic_energy": "O 75%, S 25%", "motion": "shifts SO₄ groups"}, {"frequency_cm-1": 186, "symmetry": "Au", "relative_intensity": 7, "raman_active": false, "kinetic_energy": "O 54%, Zn 26%"}, {"frequency_cm-1": 209, "symmetry": "Ag", "relative_intensity": null, "raman_active": true, "kinetic_energy": "O 99%", "motion": "turns SO₄ groups"}, {"frequency_cm-1": 215, "symmetry": "Au", "relative_intensity": 1, "raman_active": false, "kinetic_energy": "O 55%, Ag 35%"}, {"frequency_cm-1": 246, "symmetry": "Au", "relative_intensity": 8, "raman_active": false, "kinetic_energy": "O 36%, Zn 33%, Ag 21%"}, {"frequency_cm-1": 288, "symmetry": "Ag", "relative_intensity": null, "raman_active": true, "kinetic_energy": "O 89%", "motion": "turns SO₄ groups"}, {"frequency_cm-1": 288, "symmetry": "Au", "relative_intensity": 9, "raman_active": false, "kinetic_energy": "O 75%, Zn 16%", "motion": "turns SO₄ groups"}, {"frequency_cm-1": 411, "symmetry": "Ag", "relative_intensity": null, "raman_active": true, "kinetic_energy": "O 99%", "motion": "bends SO₄ groups"}, {"frequency_cm-1": 430, "symmetry": "Au", "relative_intensity": 2, "raman_active": false, "kinetic_energy": "O 94%", "motion": "bends SO₄ groups"}, {"frequency_cm-1": 434, "symmetry": "Ag", "relative_intensity": null, "raman_active": true, "kinetic_energy": "O 98%", "motion": "bends SO₄ groups"}, {"frequency_cm-1": 454, "symmetry": "Au", "relative_intensity": 4, "raman_active": false, "kinetic_energy": "O 94%", "motion": "bends SO₄ groups"}, {"frequency_cm-1": 530, "symmetry": "Au", "relative_intensity": 5, "raman_active": false, "kinetic_energy": "O 69%, S 29%", "motion": "bends SO₄ groups"}, {"frequency_cm-1": 530, "symmetry": "Ag", "relative_intensity": null, "raman_active": true, "kinetic_energy": "O 73%, S 27%", "motion": "bends SO₄ groups"}, {"frequency_cm-1": 554, "symmetry": "Ag", "relative_intensity": null, "raman_active": true, "kinetic_energy": "O 74%, S 26%", "motion": "bends SO₄ groups"}, {"frequency_cm-1": 555, "symmetry": "Au", "relative_intensity": 9, "raman_active": false, "kinetic_energy": "O 72%, S 27%", "motion": "bends SO₄ groups"}, {"frequency_cm-1": 619, "symmetry": "Au", "relative_intensity": 10, "raman_active": false, "kinetic_energy": "O 74%, S 25%", "motion": "bends SO₄ groups"}, {"frequency_cm-1": 620, "symmetry": "Ag", "relative_intensity": null, "raman_active": true, "kinetic_energy": "O 80%, S 20%", "motion": "bends SO₄ groups"}, {"frequency_cm-1": 889, "symmetry": "Ag", "relative_intensity": null, "raman_active": true, "kinetic_energy": "O 70%, S 30%", "motion": "stretches S–O antisymmetrically"}, {"frequency_cm-1": 897, "symmetry": "Au", "relative_intensity": 79, "raman_active": false, "kinetic_energy": "O 72%, S 28%", "motion": "stretches S–O"}, {"frequency_cm-1": 996, "symmetry": "Ag", "relative_intensity": null, "raman_active": true, "kinetic_energy": "O 87%", "motion": "stretches S–O"}, {"frequency_cm-1": 998, "symmetry": "Au", "relative_intensity": 52, "raman_active": false, "kinetic_energy": "O 86%", "motion": "stretches S–O"}, {"frequency_cm-1": 1059, "symmetry": "Au", "relative_intensity": 100, "raman_active": false, "kinetic_energy": "O 59%, S 41%", "motion": "stretches S–O antisymmetrically"}, {"frequency_cm-1": 1075, "symmetry": "Ag", "relative_intensity": null, "raman_active": true, "kinetic_energy": "O 56%, S 44%", "motion": "stretches S–O antisymmetrically"}, {"frequency_cm-1": 1141, "symmetry": "Au", "relative_intensity": 44, "raman_active": false, "kinetic_energy": "O 61%, S 39%", "motion": "stretches S–O antisymmetrically"}, {"frequency_cm-1": 1155, "symmetry": "Ag", "relative_intensity": null, "raman_active": true, "kinetic_energy": "O 60%, S 40%", "motion": "stretches S–O antisymmetrically"}]}, "structure": {"cell": {"a": 8.066, "b": 5.295, "c": 6.884, "beta": 92.79}, "sites": [["Ag", "2a", 0, 0, 0], ["Zn", "2c", 0, 0, 0.5], ["S", "4i", 0.3478, 0, 0.2678], ["O", "4i", 0.2392, 0, 0.4307], ["O", "4i", 0.2575, 0, 0.075], ["O", "8j", 0.0443, 0.2711, 0.7226]], "relaxed_in": "r²SCAN", "starting_structure": "a calculated one, made by putting other elements into a structure from the Materials Project or the Crystallography Open Database and relaxing it with the learned potential PET-OMat"}, "ground_state": {"method": "r²SCAN", "program": "dft", "energy_above_hull_meV_per_atom": 7, "magnetic_order": "antiferromagnetic"}, "notes_on_the_results": {"notes": ["In r²SCAN the gap is under 0.3 eV, so the crystal was relaxed again in PBEsol+U, with a U of 5 eV on Ag. These results are for that crystal, and the structure that is given is the one from which it began. The new cell is 1.6% larger, with the space group P-1, and its gap on the k-mesh is 0.43 eV. Any axes, sites and symmetries in these results are that group's.", "The Born charges, as means over directions and each element's atoms, are 1.97 for Ag, 2.89 for Zn, 4.23 for S and −1.67 for O. A line's dipole needn't follow from the mean Born charges, since their principal values run from 1.32 to 2.59 for Ag, from 2.22 to 3.76 for Zn, from 2.60 to 5.53 for S and from −3.31 to −0.59 for O.", "In PBEsol+U the crystal relaxed again into space group P-1. So the given structure's own values may differ.", "The remaining notes are on the crystal's structure and ground state.", "Without a U, the gap in r²SCAN of a compound with moments on an open d shell can be several times too narrow."]}, "run_times": {"this_property": ["PBEsol+U single point, 4 runs (24 atoms, spin-polarised): from 12 s (24 k-points, light settings) to 16 s (32 k-points) on 4 vCPUs (AMD EPYC), summing to 56 s.", "PBEsol+U single point, 2 runs (24 atoms, spin-polarised): 19 s (144 k-points) and 24 s (192 k-points) on 16 vCPUs (AMD EPYC).", "PBEsol+U search for the lowest filling of the orbitals, 2 runs (24 atoms, spin-polarised, light settings): 7 s (8 k-points) and 11 s (12 k-points) on 4 vCPUs (AMD EPYC).", "PBEsol+U relaxation (24 atoms, 144 k-points, spin-polarised, 11 steps): 53 s on 16 vCPUs (AMD EPYC).", "PBEsol+U single point with band energies, 3 runs (24 atoms, 144 k-points, spin-polarised): from 22 s (bands at 30 k-points) to 41 s (bands at 247 k-points) on 16 vCPUs (AMD EPYC), summing to 99 s.", "PBEsol+U DFPT Γ-point phonons, permittivity and Born charges with their ground state (24 atoms, 144 k-points, further k-points of its own for the field's response, spin-polarised): 5.2 min on 16 vCPUs (AMD EPYC).", "Together these used 2.3 vCPU-hours."]}}